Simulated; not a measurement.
{"formula": "AlCm3TiS7", "space_group": "P6_3", "property": "electric field gradients and quadrupole couplings", "method": {"name": "r²SCAN", "program": "dft", "known_error": "In our tests on 74 crystals, none a known magnet or with a U, 83 quadrupole couplings lay typically 10% from the measured ones, but small ones can be far off, and in four salts with nearly degenerate d orbitals Fe's Mössbauer splittings were mostly 1.6 to 3 times too large."}, "notes": ["The gradients are for atoms at rest. Vzz is the tensor's principal value of largest size. A coupling is the size of eQVzz/h, for the isotope's tabulated quadrupole moment Q (Stone, IAEA, INDC(NDS)-0833, 2021). A site's number counts its element's sites in the structure's order.", "Spin–orbit coupling is left out, which can move the gradients at and beside Cm. In our tests it moved some heavy elements' by next to nothing, and Bi's in Bi₂Se₃ by over half.", "The remaining notes are on the crystal's structure and ground state.", "Nearly all the compounds of Cm from which the hull is built are copies of like elements' compounds, so a missing competing phase is likelier than usual.", "r²SCAN can choose the wrong magnetic order, or give one to a crystal that really has none."], "caution": "The crystal's structure or ground state is in some doubt; see the notes after the results.", "values": {"sites": {"Al": {"Vzz_1e21_V_per_m2": -0.134, "asymmetry": 0.68, "Vzz_axis": "towards a neighbouring S", "isotope": "27Al", "quadrupole_coupling_size_MHz": 0.474, "highest_NQR_line_MHz": 0.132}, "Cm": {"Vzz_1e21_V_per_m2": null}, "Ti": {"Vzz_1e21_V_per_m2": -2.39, "asymmetry": 0.54, "isotope": "49Ti", "quadrupole_coupling_size_MHz": 14.3, "highest_NQR_line_MHz": 2.96}, "S1": {"Vzz_1e21_V_per_m2": 4.67, "asymmetry": 0.02, "isotope": "33S", "quadrupole_coupling_size_MHz": 7.83, "highest_NQR_line_MHz": 3.92}, "S2": {"Vzz_1e21_V_per_m2": 2.32, "asymmetry": 0.76, "isotope": "33S", "quadrupole_coupling_size_MHz": 3.89, "highest_NQR_line_MHz": 2.12}, "S3": {"Vzz_1e21_V_per_m2": 2.65, "asymmetry": 0.12, "isotope": "33S", "quadrupole_coupling_size_MHz": 4.45, "highest_NQR_line_MHz": 2.23}}}, "structure": {"cell": {"a": 9.768, "c": 6.263}, "sites": [["Al", "2b", "1/3", "2/3", 0], ["Cm", "6c", 0.1547, 0.3791, 0.5758], ["Ti", "2a", 0, 0, 0.4094], ["S", "2b", "1/3", "2/3", 0.3571], ["S", "6c", 0.0999, 0.2347, 0.1626], ["S", "6c", 0.0929, 0.5698, 0.8516]], "relaxed_in": "r²SCAN", "starting_structure": "a guess, made by putting other elements into another crystal's structure, with its cell estimated from like compounds, by learned potentials and a fit to DFT's volumes"}, "ground_state": {"method": "r²SCAN", "program": "dft", "energy_above_hull_meV_per_atom": 11, "magnetic_order": "ferrimagnetic", "kind_of_order_is_decided_in_this_method": false}, "notes_on_the_results": {"notes": ["In 10²¹ V/m², Vzz comes out as −28.4 (asymmetry 0.19) at Cm. That isn't given as a value, since the f shell may be partly filled, and this calculation can't be relied on for which of its orbitals are filled.", "By Löwdin's projections, Al's p orbital along the axis of Vzz holds 0.56 electrons, and the two across it 0.54 each on average. These counts move charge from anions to cations, so they compare only between sites with like neighbours, and to about 0.03 electron. In our tests an imbalance of under 0.2 electron followed the gradient poorly.", "The gradients are those of the magnetic state, whose order, uneven filling of the orbitals or slight distortion can give a site a gradient or an asymmetry that the structure's symmetry forbids. Where it makes a site's atoms differ, the largest is given. Vzz runs from −28.4 to −24.6 at Cm and from −2.03 to +2.32 at S2. An NQR line leaves out the hyperfine field of that order, which would split it.", "The remaining notes are on the crystal's structure and ground state.", "The magnetic order is undecided, since the lowest states are too close to rank with confidence.", "The magnetic order is in doubt, since the runs that ranked the orders may have filled the orbitals differently.", "In its magnetic order, a distortion strains the crystal by up to 0.5% and shifts atoms by up to 0.05 Å, which is averaged out in the structure that is given.", "Calculated moments can open a gap as narrow as this crystal's in one that is really a metal, as r²SCAN's do in TaSe₂, though a real gap may also be wider."]}, "run_times": {"this_property": ["r²SCAN single point with electric field gradients (24 atoms, 288 k-points, spin-polarised): 6.2 min on 16 vCPUs (Intel Xeon).", "r²SCAN single point (24 atoms, 288 k-points, spin-polarised): 7.7 min on 16 vCPUs (Intel Xeon).", "Together these used 3.7 vCPU-hours."]}}